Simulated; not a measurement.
{"formula": "CaFeNiGe2", "space_group": "I-4m2", "property": "magnetic ordering temperature, exchange couplings and magnons", "method": {"name": "r²SCAN linear response, with a classical Monte Carlo", "program": "The DFT code and UppASD 6.0.2"}, "notes": ["The spins are turned slightly, with all the electrons free to relax, and the energy is mapped on E = −Σ J e·e over pairs of unit vectors, so a positive J favours parallel spins.", "The model leaves out anisotropy, which can hold a collinear order against a small gain.", "The Curie–Weiss temperature is much rougher than an ordering temperature, and can have the wrong sign where couplings compete.", "A coupling's neighbours are the number of such pairs that an atom of its first site has, on average.", "The remaining notes are on the crystal's structure and ground state.", "r²SCAN puts the magnetic metals Cr, Fe and Co too low in energy beside many of their compounds, so one that has been made can seem unstable, most of all where that element is among its competing phases.", "r²SCAN can give a metal moments that are too large, or that the real one lacks, and can choose the wrong order."], "caution": "Some of these results are doubtful; see the notes after them.", "structure": {"cell": {"a": 4.038, "c": 10.342}, "sites": [["Ca", "2a", 0, 0, 0], ["Fe", "2c", 0, 0.5, 0.25], ["Ni", "2d", 0, 0.5, 0.75], ["Ge", "4e", 0, 0, 0.373]], "relaxed_in": "r²SCAN", "starting_structure": "a calculated one from the Alexandria database"}, "values": {"neel_temperature_K": null, "mean_field_temperature_K": null, "curie_weiss_temperature_K": -128, "model_keeps_the_order": false, "magnon_bandwidth_meV": null, "mean_spins_with_what_they_induce_μB": {"Fe": 2.71}, "chief_couplings": [{"pair": "Fe–Fe", "distance_Å": 4.04, "neighbours": 4, "spins": "parallel", "J_meV": -8.1}, {"pair": "Fe–Fe", "distance_Å": 5.71, "neighbours": 4, "spins": "parallel", "J_meV": 2.2}, {"pair": "Fe–Fe", "distance_Å": 5.91, "neighbours": 8, "spins": "opposed", "J_meV": -0.5}, {"pair": "Fe–Fe", "distance_Å": 8.08, "neighbours": 4, "spins": "parallel", "J_meV": 6.7}, {"pair": "Fe–Fe", "distance_Å": 8.22, "neighbours": 16, "spins": "opposed", "J_meV": -3.2}, {"pair": "Fe–Fe", "distance_Å": 11.42, "neighbours": 4, "spins": "parallel", "J_meV": -0.9}, {"pair": "Fe–Fe", "distance_Å": 11.52, "neighbours": 16, "spins": "opposed", "J_meV": 0.7}]}, "ground_state": {"method": "r²SCAN", "program": "dft", "energy_above_hull_meV_per_atom": 46, "magnetic_order": "antiferromagnetic"}, "notes_on_the_results": {"notes": ["In this calculation it is a metal.", "All of one atom's couplings add up to: Fe +57.6 meV. In such a sum each counts as positive where it favours this order. The model fades them out between 12 and 24 Å, and each sum is of the faded ones, though the chief couplings are given whole. In the model, parallel spins lie 45 meV per spin above this order, with the structure held.", "Cooled in UppASD, the model ends in another collinear order, 6.7 meV per spin below this order. That gain is 19.0% of the cooled state's energy. In that state the Fe–Fe pairs at 4.04 Å that are parallel in this order have a mean cosine of −1.00, and the Fe–Fe pairs at 8.22 Å that are opposed in this order have a mean cosine of 0.00.", "In a classical Monte Carlo (UppASD) the cooled state orders at 213 K, against 275 K in mean field. Since that state isn't the collinear order that was calculated, neither of its temperatures is given as a value. Couplings from small turns may not hold so far from the calculated order, so they suggest only that turning some spins would lower it.", "The response is on a k-mesh of 576 points, with a smearing of 0.1 eV.", "A metal's distant couplings converge slowly. In our test on 142 metals of up to 16 atoms, by the force theorem, a k-mesh 1.5 times as fine, with the couplings faded out by 36 Å, changed the mean-field temperature by a median 1%. It changed those stiffnesses and magnon speeds that we would give as values by a median 3%, and one in ten by over 14%, and it reversed the order's stability against small turns in 9 of the metals."]}, "run_times": {"this_property": ["r²SCAN single point (10 atoms, 100 k-points, spin-polarised, light settings): 11 s on 4 vCPUs (AMD EPYC).", "r²SCAN single point with exchange couplings (10 atoms, 576 k-points, spin-polarised): 13 min on 16 vCPUs (Intel Xeon).", "UppASD, classical Heisenberg Monte Carlo temperature scan with the model's ground state (2 spins and 704 couplings per cell, supercells of some thousands of spins): 8.1 min on 2 vCPUs (AMD EPYC).", "Together these used 3.7 vCPU-hours."]}}